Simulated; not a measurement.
{"formula": "Sr3ScZr2As6", "space_group": "C2/m", "property": "plasma frequency and Fermi velocity", "method": {"name": "r²SCAN+rVV10", "program": "The DFT code and BoltzTraP2 26.3.1", "known_error": "In our tests on 28 metals, its plasma frequencies missed the measured ones by 13% in the median and were mostly too high, most of all in the magnets Fe and FeSn, at 1.7 and 2.6 times the measured."}, "notes": ["BoltzTraP2 interpolated the bands from 227 irreducible k-points. The sums over the Fermi surface are at 300 K, without spin–orbit coupling. The plasma frequency is Drude's, unscreened. All electrons are taken to have one mean free path λ, which isn't calculated. Correlations that make electrons heavier are left out."], "values": {"plasma_frequency_eV": 2.6, "rms_fermi_velocity_1e5_m_per_s": 5.17, "resistivity_times_mean_free_path_1e-16_ohm_m2": 40.1, "lowest_plasma_frequency_eV": 2.0, "highest_plasma_frequency_eV": 2.85, "resistivity_times_mean_free_path_along_best_axis_1e-16_ohm_m2": 33.2, "resistivity_times_mean_free_path_along_worst_axis_1e-16_ohm_m2": 68.3}, "structure": {"cell": {"a": 7.002, "b": 12.124, "c": 7.405, "beta": 108.36}, "sites": [["Sr", "2a", 0, 0, 0], ["Sr", "4g", 0, 0.3338, 0], ["Sc", "2d", 0, 0.5, 0.5], ["Zr", "4h", 0, 0.1669, 0.5], ["As", "4i", 0.2352, 0, 0.7118], ["As", "8j", 0.2384, 0.3323, 0.7119]], "relaxed_in": "r²SCAN+rVV10", "starting_structure": "a calculated one from the Alexandria database"}, "ground_state": {"method": "r²SCAN+rVV10", "program": "dft", "energy_above_hull_meV_per_atom": 32, "magnetic_order": "none"}, "notes_on_the_results": {"notes": ["The plasma frequency is 2.85 eV along a, 2.84 along b and 2.00 normal to the ab plane, with a root mean square of 2.60. On their own k-mesh, these sums have 0.24 states per eV and atom at the Fermi level.", "The resistivity times λ is 33.2 × 10⁻¹⁶ Ω m² along a, 33.3 along b and 68.3 normal to the ab plane, with a harmonic mean of 40.1."]}, "run_times": {"this_property": ["r²SCAN+rVV10 single point with band energies, 3 runs (12 atoms, 160 k-points): from 17 s (bands at 84 k-points) to 44 s (bands at 320 k-points) on 16 vCPUs (AMD EPYC), summing to 95 s.", "BoltzTraP2, band interpolation and Boltzmann transport, 2 runs (12 atoms, 5 bands): 3 s (84 irreducible k-points) and 4 s (227 irreducible k-points) on 4 vCPUs (AMD EPYC).", "Together these used 26 vCPU-minutes."]}}